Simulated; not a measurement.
{"formula": "Rb3LaY2S6", "space_group": "C2/m", "property": "orbital make-up of the electronic states", "method": {"name": "r²SCAN+rVV10, with Löwdin's projections of the states", "program": "our DFT code", "known_error": "In our tests on 61 crystals, our DFT code and VASP agreed within 0.05 eV on a centre and 1 point on a share nine times in ten, but another choice of orbitals often changes a share by 10 to 60% of itself, and typically moves a centre by 0.1 eV, or by 0.3 for an early metal's d and 0.7 for a metal's p."}, "notes": ["Our DFT code projects the states on free atoms' orbitals, made orthogonal by Löwdin's method, and our own script averages over energy, so counts and shares are approximate.", "A shell's centre is the mean energy of the middle 80% of its filled states, over all its element's atoms, and its marks are the means around their 10% and 90% points. Its count includes its share of the bonds, so a formally empty shell has one too.", "Energies are from the valence-band top, and states are counted down to −12 eV, or −17 for Rb 4p, La 5d, Y 4d and S 3p. A shell may have gaps between its marks, so its centre is a mean and needn't be a level. Weight in a distant band can pull a mark far out, and the centre too.", "The shares of the highest filled and the lowest empty state are means over any states that are degenerate with them. Those within 0.3 eV can differ, since a flatter band nearby can outweigh that state.", "The rest of the states lies in shells that aren't named, such as most elements' outer s, or in no orbital, as between the atoms. Most metals' empty p shells aren't projected on, so their neighbours' counts and shares take in part of that weight.", "The d shells of La and Y are wide enough to take in part of the neighbours' states, so their weight in the filled states can be too high.", "The f shell of La is empty in the free atom, so its count is mixed in from other states, and its weight in the filled states depends much on the projection.", "These states are calculated without spin–orbit coupling, which would split Rb 4p.", "The remaining notes are on the crystal's structure and ground state.", "The gap in r²SCAN+rVV10 is typically 20 to 30% too narrow, by our tests."], "structure": {"cell": {"a": 7.153, "b": 12.389, "c": 7.976, "beta": 107.42}, "sites": [["Rb", "2a", 0, 0, 0], ["Rb", "4g", 0, 0.3355, 0], ["La", "2d", 0, 0.5, 0.5], ["Y", "4h", 0, 0.1668, 0.5], ["S", "4i", 0.2196, 0, 0.6957], ["S", "8j", 0.2384, 0.3271, 0.6963]], "relaxed_in": "r²SCAN+rVV10", "starting_structure": "a calculated one from the Alexandria database"}, "values": {"filled_shells": {"Rb 4p": {"electrons_per_atom": 6.0, "centre_eV": -9.97, "lower_mark_eV": -10.6, "upper_mark_eV": -9.7}, "La 5d": {"electrons_per_atom": 1.7, "centre_eV": null, "lower_mark_eV": null, "upper_mark_eV": -0.9}, "La 4f": {"electrons_per_atom": 0.2, "centre_eV": -0.73, "lower_mark_eV": -3.9, "upper_mark_eV": -0.2}, "Y 4d": {"electrons_per_atom": 1.7, "centre_eV": null, "lower_mark_eV": null, "upper_mark_eV": -0.9}, "S 3p": {"electrons_per_atom": 4.9, "centre_eV": -1.21, "lower_mark_eV": -2.2, "upper_mark_eV": -0.4}}, "shares_within_0.3_eV_of_the_valence_band_top_percent": {"S 3p": 93, "La 4f": 2, "Y 4d": 1, "La 5d": 1, "the rest": 3}, "shares_within_0.3_eV_of_the_conduction_band_bottom_percent": {"Y 4d": 44, "La 5d": 27, "S 3p": 7, "La 4f": 1, "the rest": 21}, "shares_of_the_highest_filled_state_percent": {"S 3p": 95, "La 4f": 3, "the rest": 2}, "shares_of_the_lowest_empty_state_percent": {"Y 4d": 44, "La 5d": 27, "S 3p": 6, "the rest": 22}}, "ground_state": {"method": "r²SCAN+rVV10", "program": "our DFT code", "energy_above_hull_meV_per_atom": 7, "magnetic_order": "none"}, "notes_on_the_results": {"notes": ["Part of La 5d lies far down, among the s bands, which pull its lower mark down to −11.0 eV, and can pull its centre too, which comes out at −2.66 eV, so neither is given as a value.", "Part of Y 4d lies far down, among the s bands, which pull its lower mark down to −10.9 eV, and can pull its centre too, which comes out at −2.57 eV, so neither is given as a value.", "The highest energy at which Rb 4p holds most of the states is −9.45 eV, and the next band begins 6.65 eV above that."]}, "run_times": {"this_property": ["Our DFT code, r²SCAN+rVV10 single point with density of states (12 atoms, 100 k-points, 800-point k-mesh for the density of states): 35 s on 16 vCPUs (Intel Xeon)."]}}